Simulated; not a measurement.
{"formula": "Ba2In2Sn7", "space_group": "C2/m", "property": "optical response and colour of a metal", "method": {"name": "r²SCAN", "program": "dft", "known_error": "In our tests on 21 metals, its reflectance near 633 nm missed the measured one by 4 percentage points in the median, but by 19 to 28 in copper, TiN and AuAl₂, and in an earlier test by 38 in VN."}, "notes": ["The spectrum is that of independent particles, without local fields or spin–orbit coupling. The free electrons' damping isn't calculated, but taken as 0.1 eV. The transitions between bands are smeared by 0.1 eV, and their lifetimes, which would smooth peaks and dips, are left out.", "A reflectance is a flat surface's at normal incidence, and the colour is that of its mirror reflection in daylight. They and ε are means over polarisations. The film is free-standing and has that mean ε, and the sunlight is AM1.5G. The sphere is far smaller than the wavelength, and a value for a range is a mean over photon energy.", "The lowest plasmon is taken as the first energy at which ε₁ rises through zero with an ε₂ under 2, or under 5 if that zero is sharp. The strongest peak of energy loss can lie far higher. Over 8 eV ε₁ often grazes zero, so the plasmon can be many eV wide, and another zero could have counted. Its energy hasn't been tested against measurement.", "The remaining notes are on the crystal's structure and ground state.", "r²SCAN puts grey tin, the reference for Sn, about 0.1 eV per atom too far below white tin, the metal (against the real difference in Mehl et al., arXiv:2010.07168). So a metal's formation energy can be about 0.1 eV too high for each Sn atom, as our fit to measured intermetallics also finds, with a wide scatter. That changes its energy above the hull only where elemental Sn is a competing phase."], "structure": {"cell": {"a": 10.454, "b": 11.128, "c": 6.414, "beta": 105.94}, "sites": [["Ba", "4i", 0.2094, 0, 0.131], ["In", "4g", 0, 0.2744, 0], ["Sn", "2c", 0, 0, 0.5], ["Sn", "4i", 0.4421, 0, 0.6962], ["Sn", "8j", 0.2225, 0.1786, 0.6664]], "relaxed_in": "r²SCAN", "starting_structure": "a calculated one from the Alexandria database"}, "values": {"unscreened_plasma_energy_of_free_electrons_eV": 2.68, "least_unscreened_plasma_energy_over_polarisations_eV": 2.3, "polarisation_of_plasmon_and_onset": "in the direction in which the crystal conducts best", "lowest_plasmon_eV": 11.22, "interband_onset_eV": null, "reflectance_percent": {"450 nm": 60, "550 nm": 58, "633 nm": 59, "650 nm": 59}, "permittivity_at_633_nm": {"ε1": -2.3, "ε2": 24}, "interband_ε2": {"0.5 eV": 68, "0.75 eV": 47, "1 eV": 41, "1.25 eV": 36, "1.5 eV": 30, "2 eV": 23, "3 eV": 15, "5 eV": 4.9}, "plasmonic_quality_−ε1/ε2_at_633_nm": 0.1, "colour_CIELAB": {"L*": 81, "a*": 1, "b*": -1, "C*": 1}, "sunlight_absorbed_by_an_opaque_piece_percent": 39, "daylight_through_a_10_nm_film_percent": 20, "width_of_hyperbolic_range_eV": 0.0, "absorption_of_a_small_sphere_in_water_um2_per_um3": {"400 to 700 nm": 13, "700 to 1350 nm": 4.3}, "mean_interband_ε2_from_800_to_2500_nm": 42}, "ground_state": {"method": "r²SCAN", "program": "dft", "energy_above_hull_meV_per_atom": 128, "magnetic_order": "none"}, "notes_on_the_results": {"notes": ["The free electrons' plasma energy is 2.68 eV (3.1 perpendicular to the bc plane, 2.6 along c and 2.3 along b). The plasmon is given for light polarised in the direction in which the crystal conducts best. That polarisation's ε₁ first rises through zero at 0.29 eV, but with an ε₂ of 170 that is too damped to count as a plasmon. The lowest zero that is sharp, or has little loss, is the plasmon at 11.22 eV.", "For light polarised in the direction in which the crystal conducts best, the ε₂ of the transitions between bands is already over 1 at 0.3 eV, the lowest energy that is looked at, so no onset is given. A clear window, in which it stays under 1 just above the plasmon, is looked for only where the plasmon lies under 5 eV.", "At 633 nm, by axis, ε is −14 + 25i at 30° from a, 1.7 + 26i along b and 5.2 + 20i at 14° from c. Depending on the polarisation, the reflectance runs from 50 to 69%, a contrast of 19 points.", "The absorption of a small sphere of it in water has no strong, clear peak between 0.5 and 5 eV, but rises to 99 μm² per μm³ by 5 eV. The sphere's plasmon needs ε₁ near −3.5 and a small ε₂.", "From 0.46 eV to 2.82 eV, ε₁ is negative for one polarisation and positive for another. But to count as hyperbolic it has to be larger in size than ε₂ in both, and no such range is 0.05 eV wide. Within that stretch it comes nearest at 1.76 eV, where ε is −14 + 27i at 34° from a and 7.2 + 19i at 18° from c."]}, "run_times": {"this_property": ["r²SCAN single point with independent-particle optics (11 atoms, 196 k-points, 179 bands, k·p interpolation between the k-points): 3.2 min on 16 vCPUs (Intel Xeon)."]}}